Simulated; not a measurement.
{"formula": "HfMo2Mn9", "space_group": "Cm", "property": "electric field gradients and quadrupole couplings", "method": {"name": "r²SCAN", "program": "dft", "known_error": "In our tests on 74 crystals, none a known magnet or with a U, 83 quadrupole couplings lay typically 10% from the measured ones, but small ones can be far off, and in four salts with nearly degenerate d orbitals Fe's Mössbauer splittings were mostly 1.6 to 3 times too large."}, "notes": ["The gradients are for atoms at rest. Vzz is the tensor's principal value of largest size. A coupling is the size of eQVzz/h, for the isotope's tabulated quadrupole moment Q (Stone, IAEA, INDC(NDS)-0833, 2021). A site's number counts its element's sites in the structure's order.", "Spin–orbit coupling is left out, which can move the gradients at and beside Hf. In our tests it moved some heavy elements' by next to nothing, and Bi's in Bi₂Se₃ by over half.", "The gradients are those of the magnetic state, whose order, uneven filling of the orbitals or slight distortion can give a site a gradient or an asymmetry that the structure's symmetry forbids. Where it makes a site's atoms differ, the largest is given. An NQR line leaves out the hyperfine field of that order, which would split it.", "The remaining notes are on the crystal's structure and ground state.", "A non-collinear magnetic order, of which none was calculated, may be lower.", "r²SCAN can give a metal moments that are too large, or that the real one lacks, and can choose the wrong order.", "r²SCAN's large moments on Mn made several metals' volumes over 5% too large in our tests."], "caution": "Some of these results are doubtful; see the notes after them.", "values": {"sites": {"Hf": {"Vzz_1e21_V_per_m2": 10.6, "asymmetry": 0.92, "isotope": "177Hf", "quadrupole_coupling_size_MHz": 860, "highest_NQR_line_MHz": 168}, "Mo1": {"Vzz_1e21_V_per_m2": -6.17, "asymmetry": 0.22, "isotope": "95Mo", "quadrupole_coupling_size_MHz": 3.28, "highest_NQR_line_MHz": 0.975}, "Mo2": {"Vzz_1e21_V_per_m2": -5.36, "asymmetry": 0.5, "isotope": "95Mo", "quadrupole_coupling_size_MHz": 2.85, "highest_NQR_line_MHz": 0.82}, "Mn1": {"Vzz_1e21_V_per_m2": 4.12, "asymmetry": 0.25, "Vzz_axis": "along b", "isotope": "55Mn", "quadrupole_coupling_size_MHz": 32.9, "highest_NQR_line_MHz": 9.74}, "Mn2": {"Vzz_1e21_V_per_m2": 3.75, "asymmetry": 0.47, "Vzz_axis": "along b", "isotope": "55Mn", "quadrupole_coupling_size_MHz": 29.9, "highest_NQR_line_MHz": 8.63}, "Mn3": {"Vzz_1e21_V_per_m2": -4.93, "asymmetry": 0.32, "Vzz_axis": "towards a neighbouring Mn", "isotope": "55Mn", "quadrupole_coupling_size_MHz": 39.4, "highest_NQR_line_MHz": 11.6}, "Mn4": {"Vzz_1e21_V_per_m2": 3.27, "asymmetry": 0.82, "Vzz_axis": "along b", "isotope": "55Mn", "quadrupole_coupling_size_MHz": 26.1, "highest_NQR_line_MHz": 7.11}, "Mn5": {"Vzz_1e21_V_per_m2": -2.06, "asymmetry": 0.17, "Vzz_axis": "at 32° to its shortest bond (to Mn)", "isotope": "55Mn", "quadrupole_coupling_size_MHz": 16.4, "highest_NQR_line_MHz": 4.9}, "Mn6": {"Vzz_1e21_V_per_m2": 1.64, "asymmetry": 0.95, "Vzz_axis": "at 75° to its shortest bond (to Mn)", "isotope": "55Mn", "quadrupole_coupling_size_MHz": 13.1, "highest_NQR_line_MHz": 3.49}, "Mn7": {"Vzz_1e21_V_per_m2": -1.93, "asymmetry": 0.33, "Vzz_axis": "at 61° to its shortest bond (to Mn)", "isotope": "55Mn", "quadrupole_coupling_size_MHz": 15.4, "highest_NQR_line_MHz": 4.51}}}, "structure": {"cell": {"a": 8.372, "b": 5.014, "c": 8.507, "beta": 109.94}, "sites": [["Hf", "2a", 0, 0, 0], ["Mo", "2a", 0.1241, 0, 0.4382], ["Mo", "2a", 0.8313, 0, 0.562], ["Mn", "2a", 0.3365, 0, 0.0039], ["Mn", "2a", 0.3745, 0, 0.7361], ["Mn", "2a", 0.4774, 0, 0.501], ["Mn", "2a", 0.5671, 0, 0.2647], ["Mn", "2a", 0.6613, 0, 0.9983], ["Mn", "4b", 0.1308, 0.2459, 0.741], ["Mn", "4b", 0.3092, 0.2517, 0.261]], "relaxed_in": "r²SCAN", "starting_structure": "a calculated one from the Alexandria database"}, "ground_state": {"method": "r²SCAN", "program": "dft", "energy_above_hull_meV_per_atom": 170, "magnetic_order": "ferrimagnetic", "kind_of_order_is_decided_in_this_method": false}, "notes_on_the_results": {"notes": ["By Löwdin's projections, Mn1's d orbitals hold 5.72 electrons, and dxy + dx²−y² − (dxz + dyz)/2 − dz² is +0.10, with z along the axis of Vzz; Mn2's d orbitals hold 5.75 electrons, and dxy + dx²−y² − (dxz + dyz)/2 − dz² is +0.10, with z along the axis of Vzz; Mn3's d orbitals hold 5.88 electrons, and dxy + dx²−y² − (dxz + dyz)/2 − dz² is −0.26, with z along the axis of Vzz. These counts move charge from anions to cations, so they compare only between sites with like neighbours, and to about 0.03 electron. A positive imbalance makes Vzz more positive, but uneven p orbitals, which aren't counted, often outweigh it.", "At Hf, Mo1 and Mo2, a coarser mesh of k-points may change the gradient by up to a quarter, or by 0.04 × 10²¹ V/m² where it is small.", "Where the asymmetry is near 1, Vzz's sign and axis say little.", "The remaining notes are on the crystal's structure and ground state.", "The crystal's relaxation began in space group R-3m with 12 atoms in the primitive cell, and didn't keep that symmetry.", "The magnetic order is undecided, since the runs disagree on how the lowest states rank.", "Against the structure on which the magnetic orders were first compared, the lowest one's relaxation strains the crystal by up to 2.5% and shifts atoms by up to 0.19 Å."]}, "run_times": {"this_property": ["r²SCAN single point with electric field gradients, 2 runs (12 atoms, spin-polarised): 2.2 min (500 k-points) and 5.1 min (1,183 k-points) on 16 vCPUs (AMD EPYC).", "r²SCAN single point (12 atoms, 500 k-points, spin-polarised): 2.6 min on 16 vCPUs (AMD EPYC).", "Together these used 2.6 vCPU-hours."]}}